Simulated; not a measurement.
{"formula": "GdB6", "space_group": "Pm-3m", "property": "a first look at the mean thermal expansion and, from orthorhombic up, each axis's", "method": {"name": "quasi-harmonic phonons in a learned potential, starting from the crystal as relaxed in r²SCAN", "program": "the learned potential PET-OMat", "settings": {"potential": "PET-OMat"}, "run_in": "PET-OMat", "by_quantity": ["bulk modulus: PET-OMat, Reuss's bound at 300 K, on a structure that the potential relaxed and DFT didn't", "Grüneisen parameter, linear thermal expansion: PET-OMat, quasi-harmonic to first order, on a structure that the potential relaxed and DFT didn't, at 300 K", "heat capacity: PET-OMat, quasi-harmonic to first order, at constant pressure, on a structure that the potential relaxed and DFT didn't, at 300 K", "mean linear thermal expansion: PET-OMat, quasi-harmonic to first order, on a structure that the potential relaxed and DFT didn't"], "in_general": "The potential, not DFT, relaxes the crystal, whose phonons are calculated with it pulled and pushed. Grüneisen's relation gives the expansion, at the volume of 0 K. A potential's phonons can change erratically with strain. Which axis expands most is often wrong. The potential gives the forces and stresses. Our own scripts relax the crystal and take its compliance and force constants by finite differences, phonopy interpolates those, and the scripts sum over the modes.", "caveats": ["This first-order formula was chosen here over the full quasi-harmonic one because it matched measured expansions better, and this crystal may have been among those compared."]}, "notes": ["Thermal expansion, quasi-harmonic to first order, in the learned potential PET-OMat, which learned PBE. The potential itself relaxed the crystal, to 9.93 Å³ per atom, and every value here is for that structure, which DFT didn't relax. The phonons are on a dense mesh, with the crystal pulled and pushed a little. It leaves out electrons, spins, defects, melting and other changes of phase, and any anharmonicity beyond the modes' shift with strain. PET-OMat takes no spins as input, and learned mostly from parallel ones."], "values": {"mean_linear_thermal_expansion_at_300_K_by_a_learned_potential_in_10⁻⁶/K": 9.6, "mean_linear_thermal_expansion_from_300_to_1000_K_by_a_learned_potential_in_10⁻⁶/K": 11.6, "mean_Grüneisen_parameter_at_300_K_by_a_learned_potential": 1.97, "thermal_pressure_coefficient_at_300_K_by_a_learned_potential_in_MPa/K": 4.61, "Reuss_bulk_modulus_at_300_K_by_a_learned_potential_in_GPa": "154.8 (and 169.1 at 0 K without vibrations)", "heat_capacity_at_constant_pressure_at_300_K_by_a_learned_potential_in_J/(K·mol_of_atoms)": 14.4, "thermal_expansion_along_a_at_300_K_by_a_learned_potential_in_10⁻⁶/K": 9.6, "thermal_expansion_along_b_at_300_K_by_a_learned_potential_in_10⁻⁶/K": 9.6, "thermal_expansion_along_c_at_300_K_by_a_learned_potential_in_10⁻⁶/K": 9.6}, "structure": {"cell": {"a": 4.1}, "sites": [["Gd", "1a", 0, 0, 0], ["B", "6f", 0.1991, 0.5, 0.5]], "relaxed_in": "r²SCAN", "starting_structure": "a measured one from the Crystallography Open Database"}, "notes_on_the_results": {"notes": ["At 300 K the mean linear coefficient is 9.6 × 10⁻⁶/K. The mean coefficient is 7.6 at 100 K, 8.5 at 200 K, 10.5 at 400 K, 11.1 at 500 K, 11.9 at 700 K, 12.5 at 1000 K and 12.8 at 1300 K, and averages 11.6 from 300 to 1000 K. The modes and the stiffness are kept as at 0 K, so a real crystal's coefficient usually rises further when hot.", "At 300 K the coefficient is the mean Grüneisen parameter, 1.97, times the heat capacity, 2.34 J/(K cm³), over three times the bulk modulus, 160.5 GPa by Reuss's bound, all at the volume that zero-point motion gives at 0 K. The first two multiply to the thermal pressure coefficient, by which the pressure rises at fixed volume: 4.61 MPa/K.", "The lowest third of the modes, at 183 cm⁻¹ on average and with 57% of their kinetic energy on B, have a Grüneisen parameter of 3.01, and add 7.8 × 10⁻⁶/K to the mean coefficient. For the middle third (572 cm⁻¹, 100% on B) those are 0.68 and 1.1, and for the highest (973 cm⁻¹, 100% on B) 1.02 and 0.7.", "Zero-point motion changes the static crystal's volume by +1.04%, and warming to 300 K by a further +0.68%. That takes the bulk modulus from the static crystal's 169.1 GPa to 154.8. The heat capacity at 300 K is 14.1 J/(K·mol of atoms) at constant volume, and 14.4 at constant pressure."]}, "run_times": {"this_calculation": ["The learned potential PET-OMat, relaxation (7 atoms): 13 s on 4 vCPUs (AMD EPYC).", "The learned potential PET-OMat, relaxation, and quasi-harmonic phonons in supercells (7-atom unit cell): 71 s on 4 vCPUs (AMD EPYC).", "Together these used 5.6 vCPU-minutes."]}}